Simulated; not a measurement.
{"formula": "Sr3BiN", "space_group": "Pm-3m", "property": "phonon spectrum", "method": {"name": "harmonic phonons by finite displacements in r²SCAN+rVV10", "program": "The DFT code for the forces and phonopy 4.13 for the interpolation, with our own scripts for the force constants and sums", "known_error": "In our tests of r²SCAN on insulators without moments, the highest optical frequency at Γ, without any longitudinal shift, was typically 1.3% from the measured one (91 crystals) and the entropy at 298 K 1.2% (62), with nine in ten within about 6 and 4%, but one soft polar mode was 30% too low."}, "notes": ["The force constants are from frozen waves at 6 distinct wavevectors, on a superlattice that is at least 18 Å across.", "The LO–TO splitting is from Born charges and ε∞ found by perturbation theory with r²SCAN.", "The optical frequencies at Γ are without the shift of the longitudinal modes.", "The sums over the modes are given whether or not the crystal survives to each temperature, and leave out anharmonicity and thermal expansion.", "An instability between the calculated wavevectors could be missed, as could a weak one to a uniform strain.", "The Debye temperature is that of a Debye spectrum with the same mean frequency, and can lie far from the usual one, which rests on the sound waves.", "The dispersion's lines are in the reciprocal axes of the conventional cell, and run from Γ up to the wave that doubles the primitive cell. A point with * is interpolated, which is least sure for the lowest branches, and can make a real mode imaginary. At ζ = 0 the longitudinal modes have their shift for that direction.", "The vibrations are calculated without spin–orbit coupling, which can shift them with such heavy atoms.", "The remaining notes are on the crystal's structure and ground state.", "The ground state's two gaps alone don't show whether spin–orbit coupling has inverted the bands.", "Without spin–orbit coupling, the gap in r²SCAN+rVV10 of a compound of Pb, Bi or Po can be far wider than the real one, as it is in PbTe and Bi₂Te₃.", "With spin–orbit coupling a gap in r²SCAN+rVV10 is usually too narrow, unless the bands are inverted, so it needn't be nearer the real one than the gap without."], "caution": "The crystal's structure or ground state is in some doubt; see the notes after the results.", "values": {"has_imaginary_modes": false, "highest_frequency_cm-1": 414, "optical_frequencies_at_gamma_cm-1": [74, 74, 74, 83, 83, 83, 160, 160, 160, 243, 243, 243], "highest_longitudinal_frequency_at_gamma_cm-1": 345, "frequencies_at_zone_boundary_cm-1": {"M": [38, 62, 67, 67, 95, 95, 96, 96, 114, 133, 152, 201, 267, 372, 372], "R": [40, 40, 40, 67, 67, 67, 114, 114, 131, 131, 131, 218, 389, 389, 389], "X": [58, 58, 65, 65, 73, 88, 98, 98, 121, 150, 150, 163, 263, 263, 414]}, "dispersion_cm-1": {"(ζ, 0, 0)": {"ζ = 0": [0, 0, 0, 74, 74, 83, 83, 83, 91, 160, 160, 160, 243, 243, 345], "ζ = 1/8*": [21, 21, 33, 74, 74, 84, 85, 85, 96, 159, 159, 161, 245, 245, 355], "ζ = 1/4*": [38, 38, 56, 72, 72, 86, 90, 90, 107, 156, 156, 162, 252, 252, 381], "ζ = 3/8*": [51, 51, 68, 68, 69, 87, 96, 96, 117, 152, 152, 163, 260, 260, 404], "ζ = 1/2": [58, 58, 65, 65, 73, 88, 98, 98, 121, 150, 150, 163, 263, 263, 414]}, "(ζ, ζ, 0)": {"ζ = 0": [0, 0, 0, 74, 74, 83, 83, 83, 91, 160, 160, 160, 243, 243, 345], "ζ = 1/8*": [29, 29, 44, 75, 76, 82, 85, 86, 99, 155, 158, 165, 248, 267, 352], "ζ = 1/4": [47, 50, 65, 72, 78, 83, 89, 89, 125, 140, 151, 177, 260, 317, 366], "ζ = 3/8*": [48, 60, 66, 68, 87, 90, 93, 93, 123, 140, 145, 194, 267, 357, 372], "ζ = 1/2": [38, 62, 67, 67, 95, 95, 96, 96, 114, 133, 152, 201, 267, 372, 372]}, "(ζ, ζ, ζ)": {"ζ = 0": [0, 0, 0, 74, 74, 83, 83, 83, 91, 160, 160, 160, 243, 243, 345], "ζ = 1/8*": [34, 34, 51, 74, 74, 79, 91, 91, 100, 154, 154, 168, 269, 269, 349], "ζ = 1/4*": [51, 51, 67, 67, 70, 70, 109, 109, 124, 137, 137, 188, 325, 325, 356], "ζ = 3/8*": [50, 50, 51, 67, 67, 68, 118, 118, 127, 127, 132, 209, 371, 371, 374], "ζ = 1/2": [40, 40, 40, 67, 67, 67, 114, 114, 131, 131, 131, 218, 389, 389, 389]}}, "density_of_states": {"bin_width_cm-1": 25, "percent_of_modes": [0, 5, 28, 14, 10, 14, 4, 4, 1, 0, 3, 3, 2, 2, 5, 4, 0]}, "mean_frequency_cm-1": 145, "mean_frequency_by_element_cm-1": {"Sr": 111, "Bi": 65, "N": 327}, "debye_temperature_of_the_mean_frequency_K": 278, "widest_gap_cm-1": 25, "branch_groups": [{"branches": 12, "range_cm-1": [0, 218], "kinetic_energy_percent": {"Sr": 75, "Bi": 25}}, {"branches": 3, "range_cm-1": [243, 414], "kinetic_energy_percent": {"N": 98}}], "zero_point_energy_meV_per_atom": 26.9, "vibrational_free_energy_meV_per_atom": {"50 K": 26, "100 K": 20, "200 K": -6, "298 K": -42, "600 K": -197, "1000 K": -461}, "vibrational_entropy_J_per_K_mol_atoms": {"50 K": 6.8, "100 K": 16.9, "200 K": 30.9, "298 K": 40.0, "600 K": 56.9, "1000 K": 69.6}, "isochoric_heat_capacity_J_per_K_mol_atoms": {"50 K": 11.2, "100 K": 17.7, "200 K": 22.2, "298 K": 23.6, "600 K": 24.6, "1000 K": 24.8}, "isochoric_specific_heat_at_298_K_J_per_g_K": 0.243, "mean_on_site_force_constant_N_per_m": {"Sr": 74, "Bi": 55, "N": 91}, "rms_displacement_along_one_axis_at_298_K_Å": {"Sr": 0.108, "Bi": 0.098, "N": 0.088}, "rms_displacement_along_one_axis_at_0_K_Å": {"Sr": 0.046, "Bi": 0.036, "N": 0.062}}, "structure": {"cell": {"a": 5.199}, "sites": [["Sr", "3c", 0, 0.5, 0.5], ["Bi", "1a", 0, 0, 0], ["N", "1b", 0.5, 0.5, 0.5]], "relaxed_in": "r²SCAN+rVV10", "starting_structure": "a calculated one from the Materials Project"}, "ground_state": {"method": "r²SCAN+rVV10", "program": "dft", "energy_above_hull_meV_per_atom": 0, "magnetic_order": "none"}, "notes_on_the_results": {"notes": ["The zone's boundary is listed only where a wave doubles the cell. The softest mode there has 100% of its kinetic energy on Sr. Sr moves furthest.", "The remaining notes are on the crystal's structure and ground state.", "Learned potentials relaxed some other structures of this formula and put them higher, and DFT didn't calculate them, so one may still be lower."]}, "run_times": {"this_property": ["r²SCAN+rVV10 single point (5 atoms, 8×8×8 k-mesh): 10 s on 4 vCPUs (AMD EPYC).", "r²SCAN+rVV10 single point, 15 runs: from 10 s (5 atoms, 8×8×8 k-mesh) to 51 s (20 atoms, 128 k-points) on 16 vCPUs (AMD EPYC), summing to 7.2 min.", "r²SCAN DFPT permittivity and Born charges with their ground state (5 atoms, 256 k-points, 2,048-point k-mesh for the density and further k-points of its own for the field's response): 40 s on 4 vCPUs (AMD EPYC).", "phonopy, phonon spectrum and thermal properties from given force constants (5 atoms): 2 s on 4 vCPUs (AMD EPYC).", "phonopy, phonon density of states from given force constants (5 atoms): 2 s on 4 vCPUs (AMD EPYC).", "phonopy, phonon dispersion from given force constants (5 atoms): 2 s on 4 vCPUs (AMD EPYC).", "Together these used 2.0 vCPU-hours."]}}